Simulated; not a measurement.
{"material": "amorphous Hf₄₉Y₃₃Si₁₈ oxide", "family": "amorphous high-κ oxides", "design": {"base": "Hf", "second": "Si", "second_percent": 18, "third": "Y", "third_percent": 33, "fourth": null, "fourth_percent": 0, "nitrogen": 0}, "nominal_atomic_percent": {"Hf": 17.28, "O": 64.73, "Si": 6.35, "Y": 11.64}, "method": "The learned potential PET-MAD-S 1.6 cooled 6 melts of about 100 atoms (starting temperature 4300 to 4500 K) at 95 to 98 K/ps, with its pressure corrected to DFT's, to 45% of their starting temperature, and then to 300 K in a few ps. r²SCAN+rVV10 then relaxed each glass's atoms and volume at 0 K. Springs kept the hot anions from pairing. So fast a quench leaves more disorder than a real glass has, and the composition may really crystallise or unmix. VASP then calculated the cells in r²SCAN+rVV10 at one k-point, without spin. A cell counts as relaxed if no force is over 0.15 eV/Å. A learned potential proposes how the ions follow a strain or a field, and directions in which it slides are pinned. That can leave one cell's modulus a fifth too high. The moduli are Voigt's averages, an upper bound. Neighbours are counted within 1.32 times the cation's usual distance to its three nearest anions, and their means are over the cations. The mean bond length averages each kind of bond's median. The formation energy is from the elements' crystals and molecules, whose runs had their own cutoff and k-meshes, with no correction. The electrons' responses are plain r²SCAN's. The spectrum is of independent electrons on a finer mesh, with the empty bands raised by HSE06's shift. Tauc's line is fitted where α is 30,000 to 200,000 per cm, and no gap is given where it ends well below the cells' lowest transitions. The index is at 633 nm, from ε∞ in a finite field, with that spectrum's dispersion.", "check_against_measurements": {"summary": "Against measurements on dense films and bulk glasses of oxides and oxynitrides, this method's mean error, and its root-mean-square error in a change, were: density 1% low and 5% (45 cases); Young's modulus 18% low and 21% (29 cases); index 1% high and 3% (34 cases); dielectric constant κ 3% low and 37% (76 cases); Tauc gap 13% low and 23% (31 cases, and 1 with no value). Over amorphous materials of all sorts, they were 1% high and 2% for 50 bond lengths, and 1% high and 13% for 53 coordination numbers. No formation energy or thermal conductivity was compared.", "properties": {"density": {"bar": "met", "least_change_taken_as_resolved": "12%"}, "Young's modulus": {"bar": "missed, with an error in a change of 21% (23% among films), against a bar of 11% and 64% for predicting no change", "least_change_taken_as_resolved": "26%"}, "refractive index": {"bar": "missed, with an error in a change of 4.1% among films, against a bar of 3.5% and 19% for predicting no change", "least_change_taken_as_resolved": "7%"}, "dielectric constant κ": {"bar": "missed, with an error in a change of 37% (45% among films), against a bar of 15% and 90% for predicting no change", "least_change_taken_as_resolved": "57%"}, "Tauc gap": {"bar": "missed, with an error in a change of 23%, against a bar of 9% and 39% for predicting no change", "least_change_taken_as_resolved": "26%"}, "mean bond length": {"bar": "missed, with an error in a change of 2.7% among films, against a bar of 2% and 22% for predicting no change", "least_change_taken_as_resolved": "4%"}, "mean coordination number": {"bar": "missed, with an error in a change of 13% (15% among films), against a bar of 10% and 69% for predicting no change", "least_change_taken_as_resolved": "17%"}}}, "density_g_per_cm3": {"mean": 6.759, "standard_error": 0.101, "cells": 6}, "youngs_modulus_gpa": {"mean": 119.134, "standard_error": 6.244, "cells": 6}, "refractive_index": {"mean": 1.955, "standard_error": 0.013, "cells": 4}, "static_dielectric_constant": {"mean": 15.701, "standard_error": 0.629, "cells": 4}, "tauc_gap_ev": {"mean": 5.739, "standard_error": 0.047, "cells": 4}, "mean_coordination": {"mean": 5.939, "standard_error": 0.059, "cells": 6}, "mean_bond_length_angstrom": {"mean": 2.12, "standard_error": 0.004, "cells": 6}, "formation_energy_ev_per_atom": {"mean": -3.638, "standard_error": 0.014, "cells": 6}, "reuss_lower_bound_on_youngs_modulus_gpa": 101.237, "neighbours": {"Hf": {"O": {"number": 6.135, "median_distance_angstrom": 2.09}}, "O": {"Hf": {"number": 1.64, "median_distance_angstrom": 2.09}, "Si": {"number": 0.396, "median_distance_angstrom": 1.634}, "Y": {"number": 1.201, "median_distance_angstrom": 2.321}}, "Si": {"O": {"number": 4.053, "median_distance_angstrom": 1.634}}, "Y": {"O": {"number": 6.671, "median_distance_angstrom": 2.321}}}, "spectrum": {"note": "Near and below the gap it includes the defect states that so fast a quench leaves.", "photon_energy_ev": [4.7, 5.2, 5.7, 6.2, 6.7, 7.2, 7.7, 8.2, 8.7], "epsilon_2": [0.0, 0.001, 0.024, 0.265, 0.97, 2.282, 3.433, 4.315, 4.573]}, "notes_on_the_results": {"remarks": ["HSE06's highest filled and lowest empty levels at Γ, which may be a defect's, lie 5.25, 5.64, 5.68, 5.68 eV apart in the cells. It puts the six levels on each side of the gap 1.11 eV further apart, on average, than r²SCAN does.", "Tauc's line is fitted to the cells' mean r²SCAN spectrum of independent electrons, raised by that much, where α is 30,000 to 200,000 cm⁻¹. α first reaches 10,000 cm⁻¹ at 5.90 eV and 100,000 cm⁻¹ at 6.60 eV.", "The cells' own indices are 1.969, 1.979, 1.917, 1.955, and those cells' mean density is 6.847 g/cm³."]}, "run_times": ["melt and quench on the learned potential PET-MAD-S 1.6 (with VASP's single points, to correct its pressure), 6 runs (97 to 102 atoms): 5,655 to 8,116 s each on 4 vCPUs (AMD EPYC, Intel Xeon).", "r²SCAN+rVV10 relaxation in VASP, 6 runs (97 to 102 atoms): 188 to 2,123 s each on 16 vCPUs (AMD EPYC, Intel Xeon).", "r²SCAN response to a field in VASP, 4 runs (99 to 102 atoms): 916 to 2,079 s each on 16 vCPUs (AMD EPYC, Intel Xeon).", "r²SCAN+rVV10 force constants in VASP, 4 runs (99 to 102 atoms): 321 to 759 s each on 16 vCPUs (AMD EPYC).", "r²SCAN+rVV10 elastic constants in VASP, 6 runs (97 to 102 atoms): 712 to 1,337 s each on 16 vCPUs (AMD EPYC, Intel Xeon).", "HSE06 levels in VASP, 4 runs (99 to 102 atoms): 184 to 348 s each on 16 vCPUs (AMD EPYC, Intel Xeon).", "r²SCAN optical spectrum in VASP, 4 runs (99 to 102 atoms): 775 to 1,238 s each on 16 vCPUs (AMD EPYC)."]}